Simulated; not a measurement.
{"material": "amorphous ZrO₂", "defect": "I in place of O", "method": "These results are calculated by density functional theory, in the hybrid HSE06 unless a key names another functional. The film is modelled by 6 periodic cells, with no surface, which were chosen from 12 for a low energy and a wide gap. First the learned potential PET-MAD-S 1.6 quenched them from the melt at about 70 K/ps, with springs to keep hot anions from pairing. r²SCAN then aged each by keeping whichever of over 100 local disturbances lowered it, and r²SCAN+rVV10 relaxed it to zero stress. Plain r²SCAN then relaxed its atoms once more. Each site is a random O atom of a cell. The film only relaxes about the defect, and isn't melted or annealed with it, so an impurity that was there during growth may be bonded otherwise. Our plane-wave PAW DFT code relaxed each charge at fixed volume and spin, first in r²SCAN (500 eV) from distorted starts and from the neighbouring charges' structures, and then in HSE06 (450 eV) from the best of those, at Γ. Spin–orbit coupling and zero-point motion are left out. Charged cells have Kumagai and Oba's correction, and vertical levels that of Gake et al., both in our own code, with the film's dielectric constants from perturbation theory in r²SCAN, at Γ in one to three of its cells.", "known_error": "In our tests, mostly on vacancies, H and main-group guests in oxides and nitrides, a site's thermodynamic level in HSE06 moved by 0.05 eV in VASP at the same structures (root mean square), by 0.2 in a cell four times as large, and by 0.2 with 60% more starts, which moved a mean of six sites by 0.1. Most hardly moved, and a few by 1 eV or more. Those starts moved HSE06's vertical levels by 0.4 eV, and formation energies in both HSE06 and r²SCAN by 0.2, apart from two sites in Si₃N₄. Where we compared them, HSE06's gaps of such cells lay from about 1.5 eV under measured ones (SiO₂ and AlN) to about 1 over (Nb₂O₅), so whether a level near an edge is in a real film's gap isn't settled.", "check_against_measurements": "In HSE06, eleven vertical levels in amorphous oxides were 0.9 eV from measured absorption, photoemission and detrapping energies (root mean square), which misses our bar of 0.6, though an absorption also has the attraction that these leave out. The error in a change was 1.2 eV, against 2.1 for predicting none. HSE06's thermodynamic levels in two silicate glasses failed against redox potentials in melts: under 80% of pairs were in order, and changes were worse than predicting none. A melt compensates each charge and these cells don't, and the errors follow the defect's charge, by about 1 eV for each unit.", "definitions": "A level is the Fermi level at which two relaxed charges are equal in energy, whatever barrier lies between them. A vertical level keeps the atoms of its first charge, and has no attraction between electron and hole. Each method's edges are its own highest filled and lowest empty levels of the same cell with nothing added. They can be tail states, and they and the film's own traps can lie on the miscoordinated atoms that a fast quench leaves. U is the level at which a charge gains an electron less that at which it loses one. It is given only at sites where every carrier is on or beside the defect, so its mean needn't be the difference of the mean levels. A carrier counts as spread if under about half of it lies in a sphere of 15 atoms' volume. So small a cell can't hold a shallow, hydrogen-like state. A state with no unpaired electron is spin-restricted. Each method has its own state of each charge, which is the lowest that it found, except that one with a spread carrier has to be 0.7 eV lower to count, and one with a carrier trapped elsewhere 0.5 eV. Charges that weren't tried can be lower, as the film itself can trap further carriers. A bond is any contact within 0.45 Å of the covalent radii's sum that no third atom bridges at over 80°. Formation energies have the Fermi level at the method's own valence edge, and exchange atoms with solid I₂ and O₂ molecules. They leave out what the glass itself gained, where undoing the defect shows a gain. An atom's spin or share is that in its Voronoi cell.", "charges_tried": ["+1", "0", "−1"], "site": "2 of 6", "place_angstrom": [9.67, 2.81, 5.3], "bonds_of_the_O_that_was_there_in_r2scan": "Zr at 2.05, Zr at 2.13, Zr at 2.15 Å", "the_host_cells_atoms_by_number_of_bonds_in_r2scan": {"O": {"2": 3, "3": 43, "4": 26}, "Zr": {"5": 1, "6": 15, "7": 16, "8": 4}}, "structure_before_relaxing_made_from_the_r2scan_host": {"lattice_angstrom": [[10.861, 0.151, -0.11], [0.15, 10.76, 0.045], [-0.113, 0.045, 11.464]], "positions_angstrom": {"O1": [0.73, 4.31, 7.29], "O2": [6.19, 6.11, 2.67], "O3": [8.78, 1.59, 7.95], "O4": [4.35, 8.71, 2.46], "O5": [4.2, 3.57, 3.59], "O6": [9.13, 3.8, 9.23], "O7": [7.6, 9.47, 9.8], "O8": [1.07, 7.69, 3.89], "O9": [5.86, 8.81, 6.15], "O10": [7.68, 1.45, 10.52], "O11": [7.83, 4.8, 4.19], "O12": [6.76, 4.52, 10.33], "O13": [4.13, 9.44, 11.27], "O14": [4.54, 1.29, 11.32], "O15": [1.92, 7.58, 10.97], "O16": [0.41, 2.26, 9.18], "O17": [2.06, 2.89, 0.31], "O18": [6.11, 3.83, 1.19], "O19": [1.89, 5.22, 5.14], "O20": [6.24, 3.5, 5.52], "O21": [0.19, 0.56, 0.43], "O22": [4.6, 7.07, 7.99], "O23": [7.41, 7.14, 4.8], "O24": [0.77, 10.2, 3.79], "O25": [3.66, 10.44, 4.67], "O26": [0.07, 10.2, 6.84], "O27": [3.08, 10.4, 7.68], "O28": [3.69, 4.33, 6.91], "O29": [3.76, 1.9, 5.94], "O30": [10.2, -0.07, 9.42], "O31": [2.92, 2.02, 8.66], "O32": [1.68, 2.32, 4.25], "O33": [6.6, 6.89, 9.81], "O34": [0.8, 1.76, 6.66], "O35": [5.22, 6.02, 5.3], "O36": [10.17, 5.62, 4.28], "O37": [10.24, 1.79, 2.98], "O38": [8.07, 9.63, 7.39], "O39": [2.84, 6.3, 2.16], "O40": [9.06, 10.29, 1.9], "O41": [8.75, 6.04, 10.92], "O42": [6.71, 9.46, 3.83], "O43": [2.85, 5.44, 9.22], "O44": [2.15, 10.86, 10.16], "O45": [7.63, 2.49, 3.04], "O46": [9.8, 7.99, 6.16], "O47": [0.65, 5.04, 10.47], "O48": [8.58, 4.92, 1.79], "O49": [0.96, 8.74, 9.03], "O50": [7.55, 6.92, 7.42], "O51": [1.6, 6.89, 7.17], "O52": [6.26, 4.65, 7.89], "O53": [5.37, 1.07, 2.92], "O54": [9.03, 4.99, 6.86], "O55": [10.57, 6.73, 1.85], "O56": [10.1, 6.87, 8.51], "O57": [10.09, 3.06, 0.39], "O58": [6.09, 0.96, 6.67], "O59": [9.24, 8.35, 3.64], "O60": [0.41, 4.04, 2.4], "O61": [6.71, 10.44, 1.16], "O62": [7.72, 7.58, 1.28], "O63": [10.16, 8.82, 0.2], "O64": [8.83, 10.87, 4.72], "O65": [4.8, 6.33, 11.43], "O66": [4.3, 3.73, 10.22], "O67": [3.55, 7.81, 4.91], "O68": [1.77, 8.99, 1.58], "O69": [2.76, 0.76, 2.15], "O70": [5.67, 1.89, 8.96], "O71": [5.43, 10.08, 8.53], "Zr72": [6.92, 5.76, 0.53], "Zr73": [5.48, 7.71, 4.08], "Zr74": [2.1, 3.29, 6.04], "Zr75": [3.45, 6.35, 6.39], "Zr76": [9.7, 1.86, 10.3], "Zr77": [2.2, 3.52, 9.95], "Zr78": [5.98, 2.73, 10.94], "Zr79": [10.01, 8.99, 7.95], "Zr80": [4.66, 10.47, 6.44], "Zr81": [8.51, 6.56, 3.11], "Zr82": [-0.11, 6.03, 6.3], "Zr83": [7.44, 0.43, 2.96], "Zr84": [0.94, 1.93, 1.68], "Zr85": [8.24, 5.58, 8.99], "Zr86": [4.92, 5.52, 9.45], "Zr87": [8.14, 9.26, 0.3], "Zr88": [8.09, 9.03, 5.37], "Zr89": [9.41, 3.56, 3.41], "Zr90": [4.7, 10.61, 1.38], "Zr91": [6.38, 8.25, 8.31], "Zr92": [7.22, 0.53, 8.55], "Zr93": [1.25, 6.65, 9.27], "Zr94": [5.25, 2.88, 7.09], "Zr95": [7.05, 5.39, 6.02], "Zr96": [2.51, 9.1, 3.61], "Zr97": [10.63, 8.91, 2.32], "Zr98": [10.33, 5.08, 0.46], "Zr99": [10.6, 0.93, 4.9], "Zr100": [3.9, 0.38, 9.58], "Zr101": [9.94, 3.18, 7.4], "Zr102": [0.9, 9.53, 11.03], "Zr103": [3.56, 7.54, 0.77], "Zr104": [1.12, 0.43, 8.23], "Zr105": [6.09, 3.96, 3.24], "Zr106": [1.28, 5.77, 3.23], "Zr107": [3.61, 1.68, 3.81], "I108": [9.67, 2.81, 5.3]}}, "gap_in_hse06_ev": 5.35, "gap_in_r2scan_ev": 4.2, "levels": [{"charges": "+1/0", "above_valence_edge_in_hse06_ev": 5.04, "below_conduction_edge_in_hse06_ev": 0.31, "above_valence_edge_in_r2scan_ev": 3.69, "notes_on_hse06": ["Here the spin changes on the atoms beside the I, and hardly on the I itself."]}, {"charges": "0/−1", "above_valence_edge_in_hse06_ev": 4.19, "below_conduction_edge_in_hse06_ev": 1.16, "above_valence_edge_in_r2scan_ev": 3.83, "notes_on_hse06": ["Here a carrier lies mainly on the film's atoms beyond the defect's first neighbours at charge −1, in a trap that the film has anyway or that the defect made."]}, {"charges": "+1/−1", "above_valence_edge_in_hse06_ev": 4.62, "below_conduction_edge_in_hse06_ev": 0.73, "above_valence_edge_in_r2scan_ev": 3.76, "notes_on_hse06": ["Here a carrier lies mainly on the film's atoms beyond the defect's first neighbours at charge −1, in a trap that the film has anyway or that the defect made."]}], "vertical_levels": [{"from_charge": "0", "to_charge": "+1", "above_valence_edge_in_hse06_ev": 4.35, "below_conduction_edge_in_hse06_ev": 1.0}], "states_in_hse06": [{"charge": "+1", "unpaired_electrons": 0, "lowest_of_the_charges_tried_at_fermi_levels": "below 4.62 eV", "formation_energy_in_r2scan_ev": 3.76, "correction_included_in_hse06_ev": 0.34, "bonds_of_the_added_I": "Zr at 2.78, Zr at 2.83, Zr at 2.92 Å", "unpaired_electrons_tried_in_either_method": [0], "starts": {"HSE06": 1, "r²SCAN": 7}, "largest_force_ev_per_angstrom": 0.024, "relaxed_positions_of_atoms_that_moved_over_0.15_angstrom": {"O1": [0.76, 4.41, 7.5], "O3": [8.77, 1.71, 8.39], "O5": [4.1, 3.5, 3.47], "O6": [9.19, 4.0, 9.51], "O10": [7.57, 1.45, 10.66], "O11": [7.8, 4.73, 4.05], "O16": [0.35, 2.32, 9.4], "O20": [6.03, 3.59, 5.42], "O25": [3.58, 10.4, 4.79], "O26": [0.24, 10.26, 6.84], "O27": [3.15, 10.6, 7.83], "O31": [2.58, 2.37, 8.3], "O32": [1.66, 2.11, 4.57], "O34": [0.52, 1.92, 6.78], "O37": [10.35, 1.82, 3.07], "O41": [8.7, 6.19, 10.93], "O44": [2.18, 11.03, 10.2], "O45": [7.54, 2.39, 2.73], "O53": [5.32, 0.91, 3.04], "O54": [9.11, 5.08, 6.98], "O56": [10.1, 7.02, 8.59], "O57": [9.93, 3.03, 0.58], "O61": [6.67, 10.29, 1.2], "O64": [8.91, 10.64, 4.55], "O70": [5.56, 1.78, 9.03], "Zr74": [2.12, 3.22, 6.36], "Zr76": [9.6, 1.8, 10.45], "Zr83": [7.44, 0.28, 2.92], "Zr89": [9.24, 3.45, 2.98], "Zr99": [10.85, 0.87, 4.89], "Zr100": [3.97, 0.17, 9.76], "Zr101": [9.98, 3.35, 7.78], "Zr104": [1.15, 0.59, 8.3], "Zr105": [5.97, 4.01, 3.17], "I108": [8.56, 2.37, 5.6]}}, {"charge": "0", "unpaired_electrons": 1, "carriers": "on or beside the defect", "formation_energy_in_r2scan_ev": 7.45, "bonds_of_the_added_I": "Zr at 2.77, Zr at 2.85, Zr at 2.92 Å", "atoms_with_most_spin": [{"atom": "Zr99", "spin": 0.51, "from_the_added_atom_angstrom": 2.9, "bonds": "O at 2.02, O at 2.15, O at 2.22, O at 2.23, O at 2.28, O at 2.47, I at 2.85 Å"}], "other_minima": [{"uncorrected_energy_over_this_in_hse06_ev": -0.49, "unpaired_electrons": 1, "carriers": "some trapped elsewhere in the film"}, {"uncorrected_energy_over_this_in_hse06_ev": -0.24, "unpaired_electrons": 1, "carriers": "some trapped elsewhere in the film"}], "unpaired_electrons_tried_in_either_method": [1], "starts": {"HSE06": 3, "r²SCAN": 11}, "largest_force_ev_per_angstrom": 0.039, "relaxed_positions_of_atoms_that_moved_over_0.15_angstrom": {"O1": [0.76, 4.42, 7.51], "O3": [8.78, 1.7, 8.39], "O5": [4.13, 3.5, 3.44], "O6": [9.19, 3.99, 9.5], "O10": [7.58, 1.44, 10.66], "O11": [7.82, 4.72, 4.05], "O16": [0.35, 2.31, 9.4], "O20": [6.03, 3.59, 5.4], "O27": [3.15, 10.57, 7.82], "O31": [2.62, 2.35, 8.32], "O32": [1.7, 2.23, 4.54], "O34": [0.54, 1.95, 6.8], "O37": [10.4, 1.84, 3.05], "O41": [8.71, 6.19, 10.92], "O45": [7.55, 2.38, 2.72], "O53": [5.33, 0.93, 2.99], "O54": [9.12, 5.08, 6.97], "O57": [9.94, 3.03, 0.57], "O61": [6.65, 10.25, 1.18], "O64": [8.83, 10.63, 4.54], "O70": [5.57, 1.78, 9.02], "Zr74": [2.14, 3.22, 6.36], "Zr76": [9.61, 1.79, 10.44], "Zr83": [7.42, 0.26, 2.91], "Zr89": [9.25, 3.42, 2.96], "Zr99": [10.91, 0.87, 4.9], "Zr100": [3.96, 0.17, 9.74], "Zr101": [9.99, 3.34, 7.77], "Zr104": [1.15, 0.58, 8.27], "I108": [8.58, 2.36, 5.59]}}, {"charge": "−1", "unpaired_electrons": 0, "carriers": "some trapped elsewhere in the film", "lowest_of_the_charges_tried_at_fermi_levels": "above 4.62 eV", "formation_energy_in_r2scan_ev": 11.28, "correction_included_in_hse06_ev": -0.16, "bonds_of_the_added_I": "Zr at 2.76, Zr at 2.82, Zr at 2.88 Å", "trapped_pairs": [{"what": "a pair of electrons", "mainly_on": [{"atom": "Zr100", "share": 0.24, "from_the_added_atom_angstrom": 6.1, "bonds": "O at 2.08, O at 2.08, O at 2.13, O at 2.20, O at 2.20, O at 2.28 Å"}, {"atom": "Zr80", "share": 0.23, "from_the_added_atom_angstrom": 4.9, "bonds": "O at 2.03, O at 2.09, O at 2.14, O at 2.18, O at 2.23, O at 2.34 Å"}, {"atom": "Zr94", "share": 0.13, "from_the_added_atom_angstrom": 3.8, "bonds": "O at 2.07, O at 2.08, O at 2.11, O at 2.15, O at 2.16, O at 2.31, O at 2.60 Å"}]}], "other_minima": [{"uncorrected_energy_over_this_in_hse06_ev": 0.21, "unpaired_electrons": 2}, {"uncorrected_energy_over_this_in_hse06_ev": 0.6, "unpaired_electrons": 0}, {"uncorrected_energy_over_this_in_hse06_ev": 0.71, "unpaired_electrons": 2}], "unpaired_electrons_tried_in_either_method": [0, 2], "starts": {"HSE06": 4, "r²SCAN": 14}, "largest_force_ev_per_angstrom": 0.037, "relaxed_positions_of_atoms_that_moved_over_0.15_angstrom": {"O3": [8.91, 1.66, 8.38], "O5": [4.16, 3.48, 3.43], "O6": [9.2, 3.98, 9.48], "O7": [8.03, 9.41, 9.62], "O10": [7.67, 1.39, 10.68], "O13": [4.04, 9.29, 11.42], "O16": [0.46, 2.31, 9.35], "O20": [6.04, 3.61, 5.44], "O30": [10.32, -0.05, 9.51], "O31": [2.9, 2.37, 8.37], "O32": [1.68, 2.18, 4.4], "O34": [0.68, 1.84, 6.73], "O38": [8.11, 9.78, 7.24], "O44": [2.26, 10.97, 10.1], "O45": [7.58, 2.41, 2.81], "O53": [5.36, 0.9, 2.92], "O54": [9.12, 5.1, 7.01], "O56": [10.05, 7.02, 8.74], "O57": [9.99, 3.03, 0.54], "O58": [6.29, 1.04, 6.69], "O59": [9.34, 8.24, 3.63], "O61": [6.71, 10.26, 1.11], "O64": [8.97, 10.69, 4.48], "O70": [5.81, 2.01, 8.99], "O71": [5.54, 10.13, 8.64], "Zr74": [2.14, 3.23, 6.18], "Zr76": [9.68, 1.79, 10.44], "Zr79": [9.86, 9.02, 8.17], "Zr80": [4.7, 10.66, 6.52], "Zr83": [7.43, 0.29, 2.86], "Zr85": [8.18, 5.72, 9.02], "Zr87": [8.25, 9.19, 0.23], "Zr88": [8.27, 9.0, 5.33], "Zr89": [9.3, 3.52, 3.07], "Zr91": [6.25, 8.26, 8.14], "Zr99": [10.81, 0.81, 4.9], "Zr100": [3.95, 0.72, 9.24], "Zr101": [10.05, 3.35, 7.8], "Zr102": [1.08, 9.59, 11.01], "I108": [8.61, 2.41, 5.64]}}]}